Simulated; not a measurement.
{"formula": "CaLa3Pd12", "space_group": "P4/mmm", "property": "relaxed structure and formation energy", "method": {"name": "r²SCAN", "program": "dft", "known_error": "On alloys and other crystals with few anions or none in our tests, it missed measured formation enthalpies by 0.05 eV per atom and volumes by 1.5% on average. Its competing phases and elements may have used any of our builds. Put on one zero, their energies agreed within 0.13 meV per atom in nine of ten, but about one magnetic run in fifty ended in another state."}, "notes": ["A learned potential took the relaxation's first steps, and DFT finished it. No distortion of lower symmetry was looked for, except any that an order of spins or orbitals brings, so the crystal may be unstable against one.", "The hull is built from a list of measured and predicted phases of these elements, in the same method. Most of those were relaxed by a learned potential and then loosely by DFT, which in a few left the potential's cell as it was.", "In our tests the cohesive energies of 22 transition metals missed by 0.4 eV per atom on average, and a compound carries its elements' errors in proportion.", "The states at the Fermi level are averaged over about 0.1 eV.", "A label such as La1 counts that element's sites, in the structure's order.", "The formation energy is relative to fcc Ca, double hcp La and fcc Pd (ferromagnetic in r²SCAN, unlike the real metal; the moments lower that metal by about 10 meV per Pd atom).", "Our list of phases has no other structure of this formula, so none was compared."], "structure": {"cell": {"a": 4.185, "c": 16.63}, "sites": [["Ca", "1a", 0, 0, 0], ["La", "1b", 0, 0, 0.5], ["La", "2g", 0, 0, 0.2447], ["Pd", "1c", 0.5, 0.5, 0], ["Pd", "1d", 0.5, 0.5, 0.5], ["Pd", "2h", 0.5, 0.5, 0.2484], ["Pd", "4i", 0, 0.5, 0.1216], ["Pd", "4i", 0, 0.5, 0.3738]], "relaxed_in": "r²SCAN", "before_relaxation": {"source": "a calculated one from the Alexandria database", "space_group": "P4/mmm", "cell": {"a": 4.203, "c": 16.847}, "sites": [["Ca", "1a", 0, 0, 0], ["La", "1b", 0, 0, 0.5], ["La", "2g", 0, 0, 0.2455], ["Pd", "1c", 0.5, 0.5, 0], ["Pd", "1d", 0.5, 0.5, 0.5], ["Pd", "2h", 0.5, 0.5, 0.2489], ["Pd", "4i", 0, 0.5, 0.1224], ["Pd", "4i", 0, 0.5, 0.3741]]}}, "values": {"formation_energy_eV_per_atom": -0.747, "energy_above_hull_meV_per_atom": 16, "cohesive_energy_eV_per_atom": 4.69, "band_gap_eV": 0.0, "states_at_fermi_level_per_eV_per_atom": 0.27, "unenhanced_sommerfeld_coefficient_mJ_per_K2_per_mol_of_atoms": 0.64, "density_g_per_cm3": 9.89, "volume_Å3_per_atom": 18.2, "magnetic_order": "none", "dimensions_of_bonding": 3, "is_polar": false, "nearest_neighbours_Å": {"Ca–Pd": 2.91, "Pd–Pd": 2.91, "La–Pd": 2.93}, "neighbours": {"Ca": "12 Pd (8 at 2.91 and 4 at 2.96 Å) [cuboctahedron]", "La1 and La2": "12 Pd at 2.93 to 3.00 Å [cuboctahedron]", "Pd1": "8 Pd at 2.91 Å and 4 Ca at 2.96 Å [cuboctahedron]", "Pd2, Pd3 and Pd5": "4 La at 2.96 to 3.00 Å and 8 Pd at 2.95 to 2.97 Å [cuboctahedron]", "Pd4": "2 Ca at 2.91 Å, 8 Pd (2 at 2.91, 4 at 2.96 and 2 at 2.97 Å) and 2 La at 2.93 Å [cuboctahedron]"}, "lowest_mixture_of_other_formulas": [{"formula": "LaPd3", "space_group": "Pm-3m", "share_of_atoms": 0.625, "formation_energy_eV_per_atom": -0.82, "structure_is_from": "the Materials Project"}, {"formula": "Ca2LaPd9", "space_group": "R-3m", "share_of_atoms": 0.375, "formation_energy_eV_per_atom": -0.67, "structure_is_from": "Alexandria"}], "energy_above_that_mixture_meV_per_atom": 16}, "notes_on_the_results": {"notes": ["The relaxed crystal is itself among the listed phases, one from Alexandria.", "No lower state came from starting with parallel spins."]}, "run_times": {"relaxation_and_ground_state": ["The learned potential PET-MAD, first guess at the structure, which DFT may not use (16 atoms): 14 s on 4 vCPUs (AMD EPYC).", "r²SCAN single point, 4 runs (16 atoms): from 14 s (144 k-points, light settings) to 39 s (144 k-points, spin-polarised, light settings) on 4 vCPUs, summing to 1.9 min.", "r²SCAN single point (16 atoms, 726 k-points): 15 s on 16 vCPUs (AMD EPYC).", "r²SCAN relaxation (16 atoms, 243 k-points, 5 steps): 11 s on 16 vCPUs (AMD EPYC).", "r²SCAN single point with band energies (16 atoms, 196 k-points, bands at 102 k-points): 29 s on 16 vCPUs (Intel Xeon).", "Together these used 23 vCPU-minutes."]}}